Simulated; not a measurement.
{"material": "amorphous Hf₂Sc₂O₇ on GaP", "family": "amorphous insulators on silicon, germanium and other cubic channels", "design": {"channel": "GaP", "host": "Hf", "guest": "Sc", "share": 0.5, "nitrogen": 0}, "what": "one periodic stack of amorphous Hf₂Sc₂O₇ and GaP(001), with two interfaces", "formula": "Ga48Hf22Sc22O89P40", "method": "A stack is periodic, with two abrupt interfaces on GaP(001), and has no native oxide, interlayer, hydrogen or fixed charge. Both of the channel's faces end in Ga. The insulator has just enough extra anions to take the electrons of the faces' cut bonds. The insulator was melted and quenched between the faces by the learned potential PET-MAD, with every mass set to 25 u, under restraints that keep the channel whole, its back bonds free of anions, the anions apart and the film unpolarised. Then r²SCAN relaxed it for up to about eight steps at one k-point, with the channel's inner planes held, and lined up the two sides by the potentials at their atoms. The insulator's edges are medians over 6 cells of the glass alone, which PET-MAD quenched and r²SCAN relaxed. They are from PBE0 with 1/ε∞ of exact exchange, in one snapshot of PET-MAD's zero-point and 300 K vibrations. The channel's edges are HSE06's at r²SCAN's lattice, with the valence edge raised as spin–orbit coupling raises r²SCAN's. The code is our DFT code, but for the channel's lattice and spin–orbit shift and the glass's ε∞, which are VASP's.", "check_against_measurements": {"summary": "This method failed its check, against internal photoemission from one group on 12 channels and photoemission from seven groups on silicon. Between channels, a change in the insulator's conduction edge over the channel's valence edge was 0.68 eV off (root mean square), where 0.5 was allowed and predicting no change gives 0.70. A change of insulator was 0.69 eV off for electrons, against 0.64, and 0.87 for holes, against 0.92. Without silica, both were about twice as far off as predicting no change. Against internal photoemission, the conduction edges of insulators other than silica lay 0.5 eV too low on silicon, on average, and 0.5 eV too high on germanium. Barriers for holes were 0.7 eV too high on average, and Al₂O₃'s and HfO₂'s on silicon 0.9 to 2.3 eV too high. Nine of the alloy channels weren't compared, SiGe among them. The channel's gap, which the barrier for electrons subtracts, is unchecked, as are the density, the permittivity and the bonds.", "properties": {}}, "caveats": ["The potential feels no long-range field, and it sets where the ions near the interface end up, and so the interface's dipole. Melting eight pairs again in r²SCAN moved their mean barriers by up to 0.7 eV, and the standard errors leave that out.", "A stack has a gap if r²SCAN gives it over 0.3 eV at its one k-point. The others are averaged in, and the mean is unsound if they are the majority.", "By our own rule, a cell is partly crystallised if its cations' strongest Bragg peak is over half a perfect crystal's. Glassy ones have 0.15 to 0.4 of it, and some lie between.", "The hybrid's gaps of these glasses can miss those of real films by about 2 eV either way. Silica's is 9.9 eV against a measured 8.9 (Afanas'ev and Stesmans, 2000)."], "this_stack": {"electron_barrier_ev": 1.833, "hole_barrier_ev": 2.009, "r2scan_gap_at_one_k_point_ev": 2.332}, "mean_of_all_stacks": {"electron_barrier_ev": 1.483, "hole_barrier_ev": 2.359, "percent_with_a_gap": 100.0}, "partly_crystallised": false, "strongest_bragg_peak_of_the_cations": 0.24, "mean_atom_of_the_channel_faces": {"bonds_to_insulator_anions": 2.062, "bonds_to_insulator_cations": 0.0, "bonds_along_the_face": 0.0, "share_with_under_four_bonds": 0.0}, "largest_force_left_ev_angstrom": 0.118, "quench_ps": 14.1, "structure_from_learned_potential": {"lattice_angstrom": [[10.9, 0.0, 0.0], [0.0, 10.9, 0.0], [0.0, 0.0, 30.739]], "sites_fractional": [["Ga", 0.0428, 0.0201, 0.4494], ["Ga", 0.2685, 0.2443, 0.4441], ["Ga", 0.9989, 0.5191, 0.4461], ["Ga", 0.2219, 0.7174, 0.4456], ["Ga", 0.5363, 0.0237, 0.4409], ["Ga", 0.7617, 0.2255, 0.4442], ["Ga", 0.5042, 0.4748, 0.4513], ["Ga", 0.7352, 0.7379, 0.4355], ["P", 0.1236, 0.3723, 0.4054], ["P", 0.3841, 0.1203, 0.3977], ["P", 0.1245, 0.8673, 0.4011], ["P", 0.3764, 0.6104, 0.4051], ["P", 0.6397, 0.3719, 0.4023], ["P", 0.8929, 0.1158, 0.4], ["P", 0.6314, 0.882, 0.3956], ["P", 0.8779, 0.625, 0.3952], ["Ga", 0.0034, 0.2532, 0.356], ["Ga", 0.2507, 0.9949, 0.3559], ["Ga", 0.0007, 0.7544, 0.3537], ["Ga", 0.2482, 0.496, 0.3574], ["Ga", 0.5067, 0.2537, 0.3557], ["Ga", 0.7596, 0.0041, 0.3531], ["Ga", 0.4946, 0.7458, 0.3567], ["Ga", 0.7504, 0.4978, 0.3542], ["P", 0.125, 0.125, 0.3103], ["P", 0.375, 0.375, 0.3103], ["P", 0.125, 0.625, 0.3103], ["P", 0.375, 0.875, 0.3103], ["P", 0.625, 0.125, 0.3103], ["P", 0.875, 0.375, 0.3103], ["P", 0.625, 0.625, 0.3103], ["P", 0.875, 0.875, 0.3103], ["Ga", 0.0, 0.0, 0.2659], ["Ga", 0.25, 0.25, 0.2659], ["Ga", 0.0, 0.5, 0.2659], ["Ga", 0.25, 0.75, 0.2659], ["Ga", 0.5, 0.0, 0.2659], ["Ga", 0.75, 0.25, 0.2659], ["Ga", 0.5, 0.5, 0.2659], ["Ga", 0.75, 0.75, 0.2659], ["P", 0.125, 0.375, 0.2216], ["P", 0.375, 0.125, 0.2216], ["P", 0.125, 0.875, 0.2216], ["P", 0.375, 0.625, 0.2216], ["P", 0.625, 0.375, 0.2216], ["P", 0.875, 0.125, 0.2216], ["P", 0.625, 0.875, 0.2216], ["P", 0.875, 0.625, 0.2216], ["Ga", 0.0, 0.25, 0.1773], ["Ga", 0.25, 0.0, 0.1773], ["Ga", 0.0, 0.75, 0.1773], ["Ga", 0.25, 0.5, 0.1773], ["Ga", 0.5, 0.25, 0.1773], ["Ga", 0.75, 0.0, 0.1773], ["Ga", 0.5, 0.75, 0.1773], ["Ga", 0.75, 0.5, 0.1773], ["P", 0.125, 0.125, 0.133], ["P", 0.375, 0.375, 0.133], ["P", 0.125, 0.625, 0.133], ["P", 0.375, 0.875, 0.133], ["P", 0.625, 0.125, 0.133], ["P", 0.875, 0.375, 0.133], ["P", 0.625, 0.625, 0.133], ["P", 0.875, 0.875, 0.133], ["Ga", 0.0014, 0.0066, 0.0854], ["Ga", 0.248, 0.2487, 0.0888], ["Ga", 0.9954, 0.5073, 0.0907], ["Ga", 0.2487, 0.749, 0.0862], ["Ga", 0.4968, 0.0035, 0.0894], ["Ga", 0.7463, 0.2541, 0.0861], ["Ga", 0.4996, 0.4999, 0.0866], ["Ga", 0.7463, 0.7542, 0.092], ["P", 0.1191, 0.3806, 0.0501], ["P", 0.3762, 0.1267, 0.0421], ["P", 0.1212, 0.8731, 0.0371], ["P", 0.3809, 0.6283, 0.0409], ["P", 0.6213, 0.3798, 0.0365], ["P", 0.8783, 0.1417, 0.04], ["P", 0.627, 0.8799, 0.0492], ["P", 0.8703, 0.6374, 0.0483], ["Ga", 0.9775, 0.3046, 0.999], ["Ga", 0.2812, 0.9718, 0.9995], ["Ga", 0.9507, 0.7817, 0.9986], ["Ga", 0.2482, 0.4928, 0.0051], ["Ga", 0.4836, 0.2635, 0.992], ["Ga", 0.7471, 0.0068, 0.0048], ["Ga", 0.5262, 0.748, 0.0011], ["Ga", 0.7448, 0.5301, 0.9999], ["O", 0.1253, 0.062, 0.8424], ["Hf", 0.0813, 0.0406, 0.6083], ["O", 0.5773, 0.2218, 0.8108], ["O", 0.3337, 0.2191, 0.7047], ["O", 0.4415, 0.4446, 0.6622], ["O", 0.4183, 0.8809, 0.9754], ["O", 0.6322, 0.9449, 0.8041], ["Hf", 0.3653, 0.3038, 0.6304], ["Sc", 0.4647, 0.7566, 0.5059], ["O", 0.9934, 0.2651, 0.681], ["Hf", 0.9399, 0.5122, 0.8311], ["Hf", 0.9473, 0.242, 0.7964], ["Sc", 0.4457, 0.2316, 0.8587], ["O", 0.2205, 0.9903, 0.7262], ["O", 0.0889, 0.5753, 0.8751], ["Sc", 0.3528, 0.8362, 0.7449], ["Hf", 0.5883, 0.7408, 0.6221], ["Sc", 0.2263, 0.0692, 0.7868], ["O", 0.4531, 0.723, 0.788], ["O", 0.3148, 0.8022, 0.8649], ["Sc", 0.611, 0.5121, 0.6886], ["O", 0.9987, 0.6617, 0.8007], ["Hf", 0.9266, 0.8132, 0.5368], ["O", 0.1272, 0.5965, 0.4769], ["O", 0.4208, 0.1253, 0.5348], ["O", 0.6682, 0.1631, 0.5562], ["Hf", 0.0592, 0.339, 0.6235], ["O", 0.9594, 0.9632, 0.4967], ["O", 0.8474, 0.1186, 0.8305], ["O", 0.4097, 0.6904, 0.6199], ["Sc", 0.5756, 0.9893, 0.5546], ["O", 0.9836, 0.744, 0.7111], ["O", 0.9713, 0.1975, 0.5851], ["Sc", 0.8674, 0.1175, 0.6874], ["O", 0.2037, 0.1845, 0.6257], ["O", 0.0054, 0.01, 0.6699], ["Hf", 0.9931, 0.5393, 0.9308], ["O", 0.0556, 0.4669, 0.733], ["Sc", 0.4761, 0.5226, 0.572], ["O", 0.4195, 0.4261, 0.8293], ["O", 0.0757, 0.2769, 0.9514], ["O", 0.1776, 0.798, 0.7756], ["Hf", 0.6884, 0.0999, 0.7837], ["Hf", 0.4563, 0.2742, 0.7547], ["O", 0.34, 0.2083, 0.8031], ["Sc", 0.2993, 0.5727, 0.6553], ["Hf", 0.2569, 0.81, 0.588], ["O", 0.3704, 0.9561, 0.7931], ["O", 0.5932, 0.6812, 0.5524], ["O", 0.184, 0.642, 0.6098], ["Hf", 0.7879, 0.7578, 0.6984], ["O", 0.6153, 0.1597, 0.4675], ["O", 0.2724, 0.2871, 0.8797], ["Sc", 0.0563, 0.9115, 0.7236], ["O", 0.2805, 0.6516, 0.7154], ["O", 0.4569, 0.2032, 0.9345], ["O", 0.7482, 0.9471, 0.705], ["O", 0.0438, 0.3586, 0.8368], ["Sc", 0.3058, 0.9948, 0.5108], ["Sc", 0.8171, 0.5551, 0.6161], ["O", 0.2999, 0.3984, 0.7552], ["O", 0.942, 0.9462, 0.5825], ["Sc", 0.844, 0.073, 0.5416], ["O", 0.8332, 0.8543, 0.8682], ["O", 0.0813, 0.8525, 0.872], ["O", 0.8552, 0.6475, 0.5608], ["O", 0.3962, 0.3331, 0.4738], ["Hf", 0.1663, 0.7142, 0.8405], ["O", 0.6005, 0.7121, 0.688], ["O", 0.7319, 0.1364, 0.6456], ["O", 0.5761, 0.4515, 0.5104], ["Hf", 0.5306, 0.2579, 0.5201], ["Sc", 0.8813, 0.419, 0.7088], ["O", 0.8797, 0.4348, 0.9749], ["O", 0.6358, 0.0767, 0.9684], ["O", 0.7782, 0.4115, 0.5706], ["Hf", 0.7304, 0.5853, 0.5166], ["O", 0.4676, 0.1442, 0.6412], ["Sc", 0.9124, 0.3504, 0.5332], ["O", 0.9556, 0.4762, 0.6456], ["Hf", 0.1798, 0.5666, 0.5488], ["Hf", 0.5047, 0.0012, 0.9334], ["O", 0.2252, 0.5657, 0.8021], ["Hf", 0.1067, 0.638, 0.7456], ["Sc", 0.7647, 0.7911, 0.9205], ["O", 0.422, 0.0384, 0.8741], ["O", 0.6088, 0.646, 0.4651], ["Sc", 0.2328, 0.9608, 0.8826], ["O", 0.5128, 0.3326, 0.5841], ["O", 0.1835, 0.1093, 0.4715], ["O", 0.8614, 0.4014, 0.7843], ["O", 0.2055, 0.4028, 0.6582], ["O", 0.7884, 0.7377, 0.6365], ["O", 0.9292, 0.6993, 0.9464], ["O", 0.3511, 0.6224, 0.5316], ["Hf", 0.4057, 0.5459, 0.7811], ["O", 0.1104, 0.2157, 0.7679], ["O", 0.7846, 0.577, 0.7132], ["Sc", 0.3141, 0.0496, 0.6732], ["O", 0.7291, 0.3783, 0.6685], ["O", 0.6259, 0.5522, 0.6202], ["O", 0.5333, 0.4455, 0.7459], ["O", 0.855, 0.2162, 0.4954], ["O", 0.6527, 0.6591, 0.9716], ["O", 0.2494, 0.0467, 0.9442], ["Sc", 0.6798, 0.2868, 0.6125], ["Sc", 0.2282, 0.3675, 0.8201], ["O", 0.1024, 0.7467, 0.5464], ["O", 0.833, 0.1843, 0.7465], ["O", 0.4112, 0.8705, 0.5585], ["O", 0.1428, 0.552, 0.9658], ["O", 0.7413, 0.9267, 0.5393], ["O", 0.8363, 0.8924, 0.9735], ["O", 0.188, 0.9745, 0.559], ["O", 0.4433, 0.9347, 0.6953], ["O", 0.5946, 0.8691, 0.9043], ["O", 0.9667, 0.958, 0.7753], ["O", 0.8754, 0.4773, 0.487], ["O", 0.821, 0.7334, 0.4871], ["O", 0.8507, 0.5292, 0.8845], ["O", 0.215, 0.917, 0.638], ["Hf", 0.9525, 0.9576, 0.8387], ["O", 0.5102, 0.9362, 0.4905], ["Sc", 0.4865, 0.8743, 0.8338], ["O", 0.5961, 0.9242, 0.6179], ["Sc", 0.1696, 0.3199, 0.7173], ["Hf", 0.5946, 0.0291, 0.6737], ["O", 0.3349, 0.3598, 0.9795], ["O", 0.3076, 0.4419, 0.584], ["Hf", 0.2475, 0.239, 0.9391], ["O", 0.5774, 0.1443, 0.73], ["O", 0.0639, 0.4236, 0.5607], ["O", 0.2999, 0.8256, 0.4814]]}, "structure_after_r2scan": {"lattice_angstrom": [[10.9, 0.0, 0.0], [0.0, 10.9, 0.0], [0.0, 0.0, 30.739]], "sites_fractional": [["Ga", 0.0379, 0.0216, 0.4494], ["Ga", 0.2649, 0.2449, 0.4436], ["Ga", 0.9945, 0.5202, 0.4463], ["Ga", 0.2183, 0.7183, 0.446], ["Ga", 0.5318, 0.0247, 0.441], ["Ga", 0.7576, 0.2266, 0.444], ["Ga", 0.5011, 0.4789, 0.4514], ["Ga", 0.7313, 0.7382, 0.4358], ["P", 0.1203, 0.3732, 0.4053], ["P", 0.3812, 0.1212, 0.3973], ["P", 0.1219, 0.8681, 0.4013], ["P", 0.3733, 0.6116, 0.4051], ["P", 0.6369, 0.3734, 0.4025], ["P", 0.8902, 0.1169, 0.3997], ["P", 0.6294, 0.8834, 0.396], ["P", 0.875, 0.6264, 0.3953], ["Ga", 0.0025, 0.2525, 0.3558], ["Ga", 0.2494, 0.9943, 0.3559], ["Ga", 0.9999, 0.7539, 0.3537], ["Ga", 0.247, 0.4959, 0.3574], ["Ga", 0.5057, 0.2533, 0.3557], ["Ga", 0.7587, 0.0035, 0.3533], ["Ga", 0.4942, 0.746, 0.357], ["Ga", 0.7496, 0.4973, 0.3542], ["P", 0.125, 0.125, 0.3103], ["P", 0.375, 0.375, 0.3103], ["P", 0.125, 0.625, 0.3103], ["P", 0.375, 0.875, 0.3103], ["P", 0.625, 0.125, 0.3103], ["P", 0.875, 0.375, 0.3103], ["P", 0.625, 0.625, 0.3103], ["P", 0.875, 0.875, 0.3103], ["Ga", 0.0, 0.0, 0.2659], ["Ga", 0.25, 0.25, 0.2659], ["Ga", 0.0, 0.5, 0.2659], ["Ga", 0.25, 0.75, 0.2659], ["Ga", 0.5, 0.0, 0.2659], ["Ga", 0.75, 0.25, 0.2659], ["Ga", 0.5, 0.5, 0.2659], ["Ga", 0.75, 0.75, 0.2659], ["P", 0.125, 0.375, 0.2216], ["P", 0.375, 0.125, 0.2216], ["P", 0.125, 0.875, 0.2216], ["P", 0.375, 0.625, 0.2216], ["P", 0.625, 0.375, 0.2216], ["P", 0.875, 0.125, 0.2216], ["P", 0.625, 0.875, 0.2216], ["P", 0.875, 0.625, 0.2216], ["Ga", 0.0, 0.25, 0.1773], ["Ga", 0.25, 0.0, 0.1773], ["Ga", 0.0, 0.75, 0.1773], ["Ga", 0.25, 0.5, 0.1773], ["Ga", 0.5, 0.25, 0.1773], ["Ga", 0.75, 0.0, 0.1773], ["Ga", 0.5, 0.75, 0.1773], ["Ga", 0.75, 0.5, 0.1773], ["P", 0.125, 0.125, 0.133], ["P", 0.375, 0.375, 0.133], ["P", 0.125, 0.625, 0.133], ["P", 0.375, 0.875, 0.133], ["P", 0.625, 0.125, 0.133], ["P", 0.875, 0.375, 0.133], ["P", 0.625, 0.625, 0.133], ["P", 0.875, 0.875, 0.133], ["Ga", 0.0016, 0.0038, 0.0848], ["Ga", 0.2476, 0.2484, 0.0888], ["Ga", 0.9942, 0.5069, 0.0909], ["Ga", 0.2468, 0.7513, 0.086], ["Ga", 0.4961, 0.0032, 0.0887], ["Ga", 0.746, 0.2534, 0.0859], ["Ga", 0.4985, 0.5002, 0.0871], ["Ga", 0.7463, 0.7547, 0.0915], ["P", 0.1175, 0.3798, 0.0501], ["P", 0.3694, 0.123, 0.0416], ["P", 0.1168, 0.8681, 0.0355], ["P", 0.378, 0.6281, 0.0418], ["P", 0.6173, 0.3787, 0.0375], ["P", 0.8776, 0.1382, 0.0392], ["P", 0.6267, 0.8797, 0.0479], ["P", 0.869, 0.6347, 0.0481], ["Ga", 0.9722, 0.3047, 0.9999], ["Ga", 0.2697, 0.972, 0.9957], ["Ga", 0.9527, 0.7649, 0.9945], ["Ga", 0.2411, 0.4989, 0.0051], ["Ga", 0.4728, 0.2659, 0.9945], ["Ga", 0.752, 0.9994, 0.0022], ["Ga", 0.52, 0.7469, 0.0013], ["Ga", 0.7401, 0.5292, 0.0005], ["O", 0.1007, 0.0631, 0.8312], ["Hf", 0.0748, 0.0384, 0.6084], ["O", 0.5692, 0.2171, 0.8133], ["O", 0.3135, 0.1878, 0.7222], ["O", 0.4327, 0.4423, 0.6582], ["O", 0.4114, 0.8819, 0.9758], ["O", 0.6172, 0.9408, 0.8034], ["Hf", 0.3561, 0.3045, 0.6242], ["Sc", 0.4603, 0.7584, 0.506], ["O", 0.9753, 0.2673, 0.6782], ["Hf", 0.9439, 0.4877, 0.8297], ["Hf", 0.9488, 0.2173, 0.7954], ["Sc", 0.4435, 0.2229, 0.8625], ["O", 0.2083, 0.9686, 0.7262], ["O", 0.0947, 0.5536, 0.8748], ["Sc", 0.3383, 0.8369, 0.7474], ["Hf", 0.5831, 0.7434, 0.6222], ["Sc", 0.226, 0.0854, 0.779], ["O", 0.4463, 0.7266, 0.7885], ["O", 0.3026, 0.802, 0.8658], ["Sc", 0.6043, 0.5095, 0.6867], ["O", 0.9911, 0.6467, 0.8025], ["Hf", 0.9209, 0.814, 0.5371], ["O", 0.1245, 0.5955, 0.4769], ["O", 0.4143, 0.1291, 0.5355], ["O", 0.6638, 0.1645, 0.5554], ["Hf", 0.0506, 0.3397, 0.6234], ["O", 0.9521, 0.963, 0.496], ["O", 0.8347, 0.1051, 0.8302], ["O", 0.405, 0.6869, 0.6198], ["Sc", 0.569, 0.9919, 0.5552], ["O", 0.9773, 0.7399, 0.7107], ["O", 0.9637, 0.1987, 0.5842], ["Sc", 0.857, 0.1176, 0.6859], ["O", 0.1944, 0.1838, 0.6269], ["O", 0.9967, 0.0086, 0.6699], ["Hf", 0.9943, 0.5146, 0.9311], ["O", 0.0507, 0.4652, 0.7327], ["Sc", 0.4704, 0.5265, 0.5724], ["O", 0.4248, 0.4354, 0.826], ["O", 0.0702, 0.3083, 0.9489], ["O", 0.1631, 0.7914, 0.7785], ["Hf", 0.6798, 0.0947, 0.7843], ["Hf", 0.4495, 0.2744, 0.7604], ["O", 0.3291, 0.2159, 0.8098], ["Sc", 0.293, 0.5725, 0.6563], ["Hf", 0.2506, 0.8088, 0.5872], ["O", 0.3467, 0.956, 0.7983], ["O", 0.5872, 0.6838, 0.5527], ["O", 0.1812, 0.6378, 0.6091], ["Hf", 0.7761, 0.757, 0.7002], ["O", 0.6106, 0.1611, 0.4671], ["O", 0.2778, 0.2984, 0.8847], ["Sc", 0.0368, 0.9099, 0.725], ["O", 0.2769, 0.6482, 0.7177], ["O", 0.4497, 0.1969, 0.9383], ["O", 0.7319, 0.9449, 0.7033], ["O", 0.0566, 0.3399, 0.8295], ["Sc", 0.3006, 0.9963, 0.5108], ["Sc", 0.8127, 0.5571, 0.6169], ["O", 0.2913, 0.3961, 0.7567], ["O", 0.9349, 0.9478, 0.5822], ["Sc", 0.8383, 0.0732, 0.5407], ["O", 0.8206, 0.8369, 0.8685], ["O", 0.0725, 0.8551, 0.8695], ["O", 0.8475, 0.6514, 0.5618], ["O", 0.3921, 0.3336, 0.4729], ["Hf", 0.1567, 0.7086, 0.8425], ["O", 0.5916, 0.7083, 0.688], ["O", 0.7158, 0.1404, 0.6461], ["O", 0.5708, 0.4534, 0.5102], ["Hf", 0.5246, 0.2594, 0.5186], ["Sc", 0.8766, 0.4185, 0.7089], ["O", 0.8708, 0.4295, 0.9773], ["O", 0.6453, 0.0606, 0.9627], ["O", 0.7748, 0.4157, 0.5695], ["Hf", 0.7267, 0.586, 0.5171], ["O", 0.4465, 0.1495, 0.6459], ["Sc", 0.9089, 0.3501, 0.5327], ["O", 0.9539, 0.4815, 0.6457], ["Hf", 0.1739, 0.5656, 0.5475], ["Hf", 0.5022, 0.9945, 0.9335], ["O", 0.2258, 0.5692, 0.8026], ["Hf", 0.0972, 0.6374, 0.7469], ["Sc", 0.7545, 0.7818, 0.9223], ["O", 0.4194, 0.038, 0.8749], ["O", 0.6043, 0.6475, 0.4653], ["Sc", 0.2233, 0.9683, 0.8726], ["O", 0.5097, 0.3331, 0.5829], ["O", 0.1796, 0.1099, 0.4709], ["O", 0.8624, 0.381, 0.7834], ["O", 0.2028, 0.397, 0.6581], ["O", 0.7798, 0.7392, 0.6381], ["O", 0.9141, 0.6752, 0.9444], ["O", 0.3459, 0.6269, 0.5322], ["Hf", 0.401, 0.5513, 0.7771], ["O", 0.081, 0.1851, 0.7535], ["O", 0.7761, 0.5747, 0.7137], ["Sc", 0.3008, 0.0465, 0.6755], ["O", 0.7278, 0.3826, 0.6659], ["O", 0.6204, 0.5536, 0.6194], ["O", 0.5234, 0.4432, 0.7427], ["O", 0.8514, 0.2158, 0.4946], ["O", 0.6461, 0.6569, 0.9718], ["O", 0.2302, 0.0504, 0.9411], ["Sc", 0.6775, 0.29, 0.6103], ["Sc", 0.2381, 0.3876, 0.8272], ["O", 0.0958, 0.7458, 0.5465], ["O", 0.824, 0.1678, 0.7467], ["O", 0.4046, 0.8722, 0.5585], ["O", 0.1358, 0.5685, 0.9679], ["O", 0.7333, 0.9273, 0.5395], ["O", 0.8407, 0.8818, 0.9723], ["O", 0.1803, 0.9743, 0.5585], ["O", 0.433, 0.9353, 0.6977], ["O", 0.581, 0.857, 0.9032], ["O", 0.9221, 0.9243, 0.7737], ["O", 0.8708, 0.4785, 0.4869], ["O", 0.8172, 0.7329, 0.4874], ["O", 0.8608, 0.4859, 0.8843], ["O", 0.2079, 0.9156, 0.637], ["Hf", 0.9318, 0.9414, 0.8361], ["O", 0.502, 0.9396, 0.4907], ["Sc", 0.4778, 0.8696, 0.8356], ["O", 0.5813, 0.9277, 0.6189], ["Sc", 0.1642, 0.3182, 0.7185], ["Hf", 0.5815, 0.0326, 0.6753], ["O", 0.3287, 0.363, 0.9808], ["O", 0.3005, 0.4359, 0.5786], ["Hf", 0.2409, 0.2418, 0.9413], ["O", 0.5678, 0.1469, 0.7321], ["O", 0.0572, 0.4251, 0.5608], ["O", 0.2946, 0.8267, 0.4817]]}, "definitions": "The barrier for holes is the channel's valence edge less the insulator's, and that for electrons is the insulator's conduction edge less the channel's. By our own rule, the glass's valence edge passes over one filled level for every 20 anions, which in oxides usually puts it 0.2 to 0.7 eV under the highest, and with nitrogen can put it further. Its conduction edge passes over up to as many empty levels that are spread over fewer than ten atoms.", "run_times": ["r²SCAN and HSE06 on the channel's crystal in our DFT code (8 atoms): 15 s on 16 vCPUs (AMD EPYC).", "melt, quench and vibrations of the glass with PET-MAD, 6 runs (99 atoms): 1,914 to 2,050 s each on 4 vCPUs (AMD EPYC).", "r²SCAN relaxation of the glass in our DFT code, 6 runs (99 atoms): 105 to 473 s each on 16 vCPUs (AMD EPYC, Intel Xeon).", "levels of the glass in our DFT code, once with HSE06 and twice with dielectric-dependent PBE0, 6 runs (99 atoms): 345 to 867 s each on 16 vCPUs (AMD EPYC, Intel Xeon).", "melt and quench of the insulator on the channel with PET-MAD, 10 runs (221 atoms): 519 to 1,224 s each on 16 vCPUs (AMD EPYC, Intel Xeon).", "r²SCAN relaxation of the stack in our DFT code, 10 runs (221 atoms): 170 to 660 s each on 16 vCPUs (AMD EPYC, Intel Xeon)."]}